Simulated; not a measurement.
{"formula": "MgSeO3", "space_group": "Pnma", "property": "orbital make-up of the electronic states", "method": {"name": "r²SCAN, with Löwdin's projections of the states", "program": "our DFT code", "known_error": "In our tests on 61 crystals, our DFT code and VASP agreed within 0.05 eV on a centre and 1 point on a share nine times in ten, but another choice of orbitals often changes a share by 10 to 60% of itself, and typically moves a centre by 0.1 eV, or by 0.3 for an early metal's d and 0.7 for a metal's p."}, "notes": ["Our DFT code projects the states on free atoms' orbitals, made orthogonal by Löwdin's method, and our own script averages over energy, so counts and shares are approximate.", "A shell's centre is the mean energy of the middle 80% of its filled states, over all its element's atoms, and its marks are the means around their 10% and 90% points. Its count includes its share of the bonds, so a formally empty shell has one too.", "What a shell has below the lowest energy that is counted, as in the 2s bands of N, O and F, is left out, so its count can be short.", "Energies are from the valence-band top, and states are counted down to −12 eV. A shell may have gaps between its marks, so its centre is a mean and needn't be a level. Weight in a distant band can pull a mark far out, and the centre too.", "The shares of the highest filled and the lowest empty state are means over any states that are degenerate with them. Those within 0.3 eV can differ, since a flatter band nearby can outweigh that state.", "The rest of the states lies in shells that aren't named, such as most elements' outer s, or in no orbital, as between the atoms. Most metals' empty p shells aren't projected on, so their neighbours' counts and shares take in part of that weight.", "These states are calculated without spin–orbit coupling, which would split Se 4p.", "The remaining notes are on the crystal's structure and ground state.", "A real form can lie above another if it is made at high pressure or temperature. DFT can also misrank two forms, as r²SCAN puts rutile above anatase, and hcp Co above bcc.", "The gap in r²SCAN is typically 20 to 30% too narrow, by our tests."], "caution": "The crystal's structure or ground state is in some doubt; see the notes after the results.", "structure": {"cell": {"a": 5.933, "b": 7.663, "c": 5.004}, "sites": [["Mg", "4a", 0, 0, 0], ["Se", "4c", 0.0224, 0.25, 0.4819], ["O", "4c", 0.0691, 0.25, 0.8208], ["O", "8d", 0.1825, 0.0787, 0.3619]], "relaxed_in": "r²SCAN", "starting_structure": "a calculated one from the Materials Project"}, "values": {"filled_shells": {"Se 4p": {"electrons_per_atom": 2.1, "centre_eV": -5.05, "lower_mark_eV": -6.4, "upper_mark_eV": -1.0}, "O 2p": {"electrons_per_atom": 5.1, "centre_eV": -3.04, "lower_mark_eV": -6.4, "upper_mark_eV": -0.8}}, "shares_within_0.3_eV_of_the_valence_band_top_percent": {"O 2p": 67, "Se 4p": 15, "the rest": 18}, "shares_within_0.3_eV_of_the_conduction_band_bottom_percent": {"Se 4p": 55, "O 2p": 23, "the rest": 22}, "shares_of_the_highest_filled_state_percent": {"O 2p": 68, "Se 4p": 14, "the rest": 18}, "shares_of_the_lowest_empty_state_percent": {"Se 4p": 58, "O 2p": 20, "the rest": 22}}, "ground_state": {"method": "r²SCAN", "program": "our DFT code", "energy_above_hull_meV_per_atom": 37, "magnetic_order": "none"}, "notes_on_the_results": {"notes": ["The remaining notes are on the crystal's structure and ground state.", "The crystal lies 37 meV per atom above another structure of this formula, one built by analogy with a form of NiSeO₃, in space group C2/c."]}, "run_times": {"this_property": ["Our DFT code, r²SCAN single point with density of states (20 atoms, 100 k-points, 880-point k-mesh for the density of states): 21 s on 16 vCPUs (AMD EPYC)."]}}